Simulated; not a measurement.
{"formula": "ZnSnAs2", "space_group": "P-4m2", "property": "electronic permittivity and Born charges", "method": {"name": "HSE06 perturbation theory, with the ions held, on the structure from r²SCAN+rVV10", "program": "dft", "known_error": "In our tests of HSE06 on 19 crystals without moments, the electronic permittivity was typically 2% from the measured one, and at worst 35% too low."}, "notes": ["The indices and the reflectance, at normal incidence, hold well below the gap and above the vibrations, and the polarisability is by Clausius and Mossotti's relation. A single permittivity is a mean over directions, and the single index and the reflectance follow from the mean electronic permittivity. The principal indices are listed lowest first, and the birefringence is their spread.", "Tensors have x along a and y in the plane of a and b, and a Born tensor is that of the atom at its site's listed position, with a row for each direction of the field.", "The structure's stability wasn't tested in HSE06.", "The remaining notes are on the crystal's structure and ground state.", "The ground state's two gaps alone don't show whether spin–orbit coupling has inverted the bands."], "caution": "Some of these results are doubtful; see the notes after them.", "structure": {"cell": {"a": 4.143, "c": 5.81}, "sites": [["Zn", "1a", 0, 0, 0], ["Sn", "1c", 0.5, 0.5, 0.5], ["As", "2g", 0, 0.5, 0.2244]], "relaxed_in": "r²SCAN+rVV10", "starting_structure": "a calculated one from the Materials Project"}, "values": {"electronic_permittivity": 12.5, "refractive_index": 3.53, "principal_refractive_indices": [3.503, 3.544, 3.544], "birefringence": 0.041, "reflectance_below_the_gap": 0.312, "electronic_polarisability_Å3_per_formula_unit": 18.9, "electronic_permittivity_tensor": [[12.6, 0, 0], [0, 12.6, 0], [0, 0, 12.3]], "born_charges_e": [{"site": "Zn", "mean": 1.77, "tensor": [[1.73, 0, 0], [0, 1.73, 0], [0, 0, 1.85]]}, {"site": "Sn", "mean": 2.39, "tensor": [[2.43, 0, 0], [0, 2.43, 0], [0, 0, 2.29]]}, {"site": "As", "mean": -2.08, "tensor": [[-2.2, 0, 0], [0, -1.96, 0], [0, 0, -2.07]]}]}, "measured": ["Measured on ZnSnAs2 (I-42d): electronic permittivity 13 (in the basal plane)."], "ground_state": {"method": "r²SCAN+rVV10", "program": "dft", "energy_above_hull_meV_per_atom": 0, "magnetic_order": "none"}, "notes_on_the_results": {"notes": ["The field's first k-mesh was too coarse, so HSE06's response is from a finer one. The DFT code puts the error of ε∞ from its k-points at 0.2, or 1.6% of its mean, which is within the 5% that we allow.", "Where the gap without exact exchange is narrow or closed, as it is here, HSE06's electronic permittivity can be far off.", "Spin–orbit coupling more than halves the gap in r²SCAN+rVV10, so these values, which leave it out, may be far off.", "The remaining notes are on the crystal's structure and ground state.", "In r²SCAN+rVV10, a gap as narrow as this crystal's is often half the real one, or less."]}, "run_times": {"this_property": ["HSE06 single point (4 atoms, 72 k-points): 9 s on 16 vCPUs (AMD EPYC).", "HSE06 DFPT permittivity and Born charges with their ground state (4 atoms, 72 k-points): 2.7 min on 16 vCPUs (AMD EPYC).", "HSE06 DFPT permittivity and Born charges with their ground state (4 atoms, 432 k-points, 3,960-point non-uniform k-mesh for the field's response in a reduced basis, 3×3×3 k-mesh for the exact exchange in that response): 27 min on 32 vCPUs (Intel Xeon).", "Together these used 15 vCPU-hours."]}}